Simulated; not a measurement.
{"what": "the Si 2p and O 1s XPS lines at a defect", "defect": "one of the stack's own Si–Si bonds", "passivant": "H", "place": "0.2 Å into the amorphous SiO₂ from interface 2, Si(001) under SiO₂", "stack": "SiO₂ on Si(001)", "series": ["XPS lines: the passivants of one bond (at Si6–Si144, one of the stack's own Si–Si bonds) in a stack of SiO₂ on Si(001), by the passivant"], "model": "The clean cell has 258 atoms and is 12.2 × 12.2 Å in the plane. It repeats 18 Å of Si and 12 Å of amorphous SiO₂, with no vacuum. In the plane the Si has r²SCAN's lattice constant (a = 5.444 Å). The film is one small, fully bonded network of about 2.3 g/cm³, which stands in for the glass. The channel's atoms with one, two and three bonds to O number 2, 6 and 2 at interface 1, and 4, 5 and 2 at interface 2. The cell is one of 48 networks that were annealed by switching bonds under a model of springs, with six H atoms on chosen sorts of site. The learned potential PET-MAD relaxed the lowest, and r²SCAN chose among eight for a low energy, a clean gap, a small field in the channel and a usual density. The cell was aged until 47 anneals and pushes with PET-MAD proposed nothing that r²SCAN put 0.01 eV lower. r²SCAN then relaxed its atoms and its period. A real interface has many local structures, and this is only one.", "method": "XPS binding energies by ΔSCF in VASP 6.6.1, with plane waves to 420 eV and PAW potentials, in the screened hybrid HSE06, the meta-GGA r²SCAN and the GGA PBEsol, each self-consistent. A binding energy is the total energy with one core electron taken from one atom, less the ground state's, with the atoms held. The valence electrons relax about the hole. The hole is spherical and has no spin, and the other core electrons are frozen, so there are no multiplets, spin–orbit splittings, satellites or widths. The structures were relaxed beforehand in our DFT code's HSE06. The runs have the one k-point (¼, ¼, ¼). The electron leaves the cell, and the hole's periodic images are removed by this study's own solution of Komsa and Pasquarello's model, with the layers' calculated optical permittivities. That leaves a lone hole at its nearest interface, with the thick layer on each side going on for ever, and with any layer of under 8.5 Å between them as it is. No layer has free carriers. The defect has the lowest form that a search found near its site, from starts that were built by rule or proposed by learned potentials. It's named as it was built, and its bonds show what it became. Only a few of the added and near atoms have a hole. Most near ones were picked for a bond to an added atom or for the largest change of their potential in our DFT code, so they aren't typical. Each charge has the spin that a search for lower electronic states found in our DFT code, and keeps it with the hole. Of the charges that stayed at the defect, those given are up to three that HSE06 has lowest as the Fermi level crosses the gap of Si, with the one at its top, and the neutral one of a bare O vacancy. None under −4 was tried, and those over +4 only for some impurities and added protons. The defect's own images are removed by that model too, with static permittivities, and its cell is lined up with the clean stack at the far atoms. The PAW files are H, O and Si_GW. VASP's warning from BRMIX comes once, as a charged cell's run starts from neutral atoms' densities, and is harmless there. Where mixing didn't settle, a run went on by direct minimisation, and any error from FEXCP is that first try's.", "known_errors": "Against measurements, this study's HSE06 values (r²SCAN's at metals) were off on average by 0.32 eV (28.4%) in 55 shifts of atoms at interfaces or defects (with the right sign in 50 of the 51 of 0.3 eV or more), 0.33 eV (12.1%) in 16 shifts between layers (with the right sign in 16 of the 16 of 0.3 eV or more) and 0.42 eV (42% of a typical shift of 1 eV) in 38 lines counted from another element's or from a metal's Fermi level. Our marks are 25% with nine right signs in ten for each of the first two groups, and 0.5 eV for the third. By those, the first misses. Without GeO₂'s values, whose miss led us to change Ge's PAW file, the first group was 0.29 eV (26.6%) off, and the first misses. 49 more measured values have no calculated one. A measured peak's assignment to a bonding is itself often inferred, and some were measured on another shell, as Ga's and Ge's 3d. Of the shifts in the first two groups, Si's 36 were 0.20 eV (10.8%) off; O's 12 were 0.50 eV (32.1%) off. As a test of the frozen core, HSE06's shifts between gas molecules were set against all-electron ΔSCF in PySCF: Si 2p was, on average over 5 shifts, 0.26 eV (12%) too large; O 1s was, on average over 15 shifts, 0.02 eV (1%) off. In r²SCAN, a cell of twice the area moved six shifts in three clean stacks by up to 0.04 eV (4% of a shift of 1 eV), and a 4 × 4 mesh of k-points by up to 0.01. A shift between two layers includes this model's interface dipole. Its error can only be judged from the band offsets, which have the functional's own error too. In our DFT code's HSE06 its barrier for holes from Si into amorphous SiO₂, as a mean over its interfaces, is 0.74 eV (17%) under the median of 4 laboratories' measurements. Over this study's defects the size checks average 0.02, 0.03 and 0.07 eV at charges 0, ±1 and ±2 (about 9, 3 and 6% of the initial-state changes), though far-reaching forms have none. At ±3 and ±4, where few have one, the correction for the defect's images averages 0.4 eV (25%). No higher charge has one, so those are the least sure. ", "notes": ["With the defect in charge +1, the passivant has left the defect's own atoms, and bonds to Si1 and Si9; the named bond is still whole, and another has broken.", "With the defect in charge −1, the passivant has left the defect's own atoms, and bonds to Si9.", "No value is given where the hole pulls an empty level under the filled ones, and draws electrons into it, which sudden photoemission need not do. That is so in HSE06, r²SCAN and PBEsol for Si1 in charge +1, and in r²SCAN and PBEsol for Si9 in charge +1."], "conventions": "A shift is positive where the binding energy is higher, and counts from a layer's mean line in the clean stack: Si 2p from that of the Si and O 1s from that of the amorphous SiO₂. A mean line is that of the layer's regular inner atoms, with their mean initial state and the mean screening of up to three of them. A shift's initial-state part is that of the core's Kohn–Sham level in the ground state, and its final-state part is the rest, which comes from how the hole is screened. Each binding energy is calculated as a difference from the same line in a gas, and put on an absolute scale by the measured Si 2p at 107.3 eV in SiH₄ (as given in Ozaki, arXiv:1607.05544, 2016) and O 1s at 539.9 eV in H₂O (as given in Huang, J. Chem. Theory Comput., 20, 7990, 2024). A shift uses no measured value. The valence edge of Si is its bulk's, at the layer's middle in the clean stack, in each functional's own bands, and a crystal's includes spin–orbit coupling. Its distance from this cell's last filled level is our DFT code's, with r²SCAN's for PBEsol. A measurement from the Fermi level is higher by that level's height over the edge. An IAO charge is an atom's charge in our DFT code's intrinsic atomic orbitals, in HSE06, without the hole. Atoms keep their numbers in the clean stack. A depth counts from the plane that divides two layers, which an interface's own atoms can lie on either side of. Both interfaces are Si(001) under SiO₂. Added atoms follow the last. A change is an atom's binding energy with the defect, less its own in the clean stack. Places in Å count from the defect's centre, with z across the layers.", "mean_lines_of_the_clean_stack": [{"line": "Si 2p", "layer": "Si", "inner_atoms": 90, "of_which_a_hole_counts_in_the_mean": 1, "shift_eV": "the zero", "Si 2p binding energy from the valence edge of Si, eV": {"HSE06": 99.15, "r²SCAN": 99.29, "PBEsol": 99.62}, "standard_deviation_of_their_initial_state_shifts_in_PBEsol_eV": 0.07, "slope_of_the_layer's_initial_state_shifts_along_z_in_PBEsol_eV_per_nm": 0.03, "part of the line that is screening by the other layers, in the continuum model, eV": 0.02}, {"line": "Si 2p", "layer": "amorphous SiO₂", "inner_atoms": 23, "of_which_a_hole_counts_in_the_mean": 3, "shift_eV": {"HSE06": 4.09, "r²SCAN": 4.21, "PBEsol": 3.82}, "Si 2p binding energy from the valence edge of Si, eV": {"HSE06": 103.24, "r²SCAN": 103.5, "PBEsol": 103.43}, "standard_deviation_of_their_initial_state_shifts_in_PBEsol_eV": 0.13, "slope_of_the_layer's_initial_state_shifts_along_z_in_PBEsol_eV_per_nm": 0.11, "part of the line that is screening by the other layers, in the continuum model, eV": -0.22}, {"line": "O 1s", "layer": "amorphous SiO₂", "inner_atoms": 42, "of_which_a_hole_counts_in_the_mean": 3, "shift_eV": "the zero", "O 1s binding energy from the valence edge of Si, eV": {"HSE06": 532.3, "r²SCAN": 532.63, "PBEsol": 532.79}, "standard_deviation_of_their_initial_state_shifts_in_PBEsol_eV": 0.1, "slope_of_the_layer's_initial_state_shifts_along_z_in_PBEsol_eV_per_nm": 0.11, "part of the line that is screening by the other layers, in the continuum model, eV": -0.22}], "the_same_atoms_in_the_clean_stack": [{"atom": "Si1", "place": "0.8 Å into the Si from interface 2", "bonds_angstrom": {"H137": 1.484, "Si11": 2.33, "Si13": 2.356, "Si9": 2.431}, "iao_charge": 0.08, "Si 2p shift, eV": {"HSE06": 0.08, "r²SCAN": 0.1, "PBEsol": 0.04}, "parts_of_PBEsol's_shift_eV": {"initial_state": -0.15, "final_state": 0.19}}, {"atom": "Si9", "place": "0.9 Å into the Si from interface 2", "bonds_angstrom": {"O188": 1.648, "Si19": 2.307, "Si18": 2.33, "Si1": 2.431}, "iao_charge": 0.54, "Si 2p shift, eV": {"HSE06": 0.8, "r²SCAN": 0.82, "PBEsol": 0.72}, "parts_of_PBEsol's_shift_eV": {"initial_state": 0.37, "final_state": 0.35}}, {"atom": "Si6", "place": "0.7 Å into the Si from interface 2", "bonds_angstrom": {"O185": 1.68, "Si18": 2.343, "Si144": 2.349, "Si16": 2.352}, "iao_charge": 0.47, "Si 2p shift, eV": {"HSE06": 1.01, "r²SCAN": 1.02, "PBEsol": 0.9}, "parts_of_PBEsol's_shift_eV": {"initial_state": 0.49, "final_state": 0.41}}, {"atom": "O188", "place": "0.4 Å into the amorphous SiO₂ from interface 2", "bonds_angstrom": {"Si174": 1.611, "Si9": 1.648}, "bond_angles_degrees": [153], "iao_charge": -0.9, "O 1s shift, eV": {"HSE06": -1.03, "r²SCAN": -1.03, "PBEsol": -1.02}, "parts_of_PBEsol's_shift_eV": {"initial_state": 0.02, "final_state": -1.04}}], "with_the_defect": [{"charge": "+1", "net_spin_moment_mu_B": 0, "Fermi levels at which our DFT code's HSE06 has it lowest of the charges that stayed at the defect, in eV over the valence edge of Si where that layer comes nearest, in a gap of 1.13 eV": [0.0, 0.81], "place": "0.1 Å into the Si from interface 2", "new_bonds_angstrom": {"Si1–H259": 1.63, "Si9–H259": 1.7}, "broken_bonds_angstrom": {"Si1–Si9": 3.29}, "atoms_with_a_hole": [{"atom": "Si1", "which": "bonded to the added H", "place": "0.8 Å into the Si from interface 2", "bonds_angstrom": {"H137": 1.476, "H259": 1.626, "Si11": 2.294, "Si13": 2.307}, "iao_charge": 0.35}, {"atom": "Si9", "which": "bonded to the added H", "place": "1.0 Å into the Si from interface 2", "bonds_angstrom": {"O188": 1.609, "H259": 1.698, "Si19": 2.291, "Si18": 2.295}, "iao_charge": 0.77, "Si 2p shift, eV": {"HSE06": 1.91}, "change_eV": {"HSE06": 1.11}}, {"atom": "Si6", "which": "2.0 Å from the defect's centre", "place": "0.7 Å into the Si from interface 2", "bonds_angstrom": {"O185": 1.675, "Si18": 2.339, "Si16": 2.349, "Si144": 2.351}, "iao_charge": 0.49, "Si 2p shift, eV": {"HSE06": 1.46, "r²SCAN": 1.44, "PBEsol": 1.27}, "parts_of_PBEsol's_shift_eV": {"initial_state": 0.89, "final_state": 0.38}, "change_eV": {"HSE06": 0.45, "r²SCAN": 0.42, "PBEsol": 0.37}, "parts_of_PBEsol's_change_eV": {"initial_state": 0.4, "final_state": -0.03}}, {"atom": "O188", "which": "3.2 Å from the defect's centre", "place": "0.4 Å into the amorphous SiO₂ from interface 2", "bonds_angstrom": {"Si9": 1.609, "Si174": 1.627}, "bond_angles_degrees": [152], "iao_charge": -0.89, "O 1s shift, eV": {"HSE06": -0.2, "r²SCAN": -0.28, "PBEsol": -0.37}, "parts_of_PBEsol's_shift_eV": {"initial_state": 0.78, "final_state": -1.15}, "change_eV": {"HSE06": 0.83, "r²SCAN": 0.75, "PBEsol": 0.65}, "parts_of_PBEsol's_change_eV": {"initial_state": 0.76, "final_state": -0.11}}], "near_atoms_angstrom": {"Si144": [-0.04, 1.24, -1.13], "Si6": [-1.65, 0.9, 0.54], "O206": [-0.06, -0.05, -2.13], "O184": [1.48, 1.5, -0.57], "Si18": [-0.72, -0.69, 1.98], "Si9": [0.09, -2.57, 0.94], "H259": [1.69, -2.14, 0.59], "O185": [-3.13, 0.32, 0.0], "O188": [-0.44, -3.14, -0.47], "O209": [-0.6, 2.56, -1.9], "Si10": [2.64, 1.95, 0.52], "Si161": [-1.02, -0.84, -3.18], "Si29": [1.17, -0.22, 3.3], "Si11": [3.05, 0.21, 1.95], "Si1": [3.26, -1.72, 0.72], "H137": [3.46, -1.54, -0.73], "Si16": [-1.89, 2.85, 1.83], "Si5": [-4.61, -0.2, 0.53], "Si170": [-0.7, 3.35, -3.31], "Si19": [0.58, -4.44, 2.16], "Si13": [4.29, -3.39, 1.93]}, "PBEsol's initial-state changes of the near atoms' lines, with no hole, eV": {"Si144 2p": 0.36, "Si6 2p": 0.4, "O206 1s": 0.35, "O184 1s": 0.38, "Si18 2p": 0.53, "Si9 2p": 1.0, "O185 1s": 0.36, "O188 1s": 0.76, "O209 1s": 0.3, "Si10 2p": 0.34, "Si161 2p": 0.33, "Si29 2p": 0.5, "Si11 2p": 0.38, "Si1 2p": 0.96, "Si16 2p": 0.3, "Si5 2p": 0.28, "Si170 2p": 0.25, "Si19 2p": 0.49, "Si13 2p": 0.34}}, {"charge": "−1", "net_spin_moment_mu_B": 0, "Fermi levels at which our DFT code's HSE06 has it lowest of the charges that stayed at the defect, in eV over the valence edge of Si where that layer comes nearest, in a gap of 1.13 eV": [0.81, 1.13], "place": "0.3 Å into the amorphous SiO₂ from interface 2", "new_bonds_angstrom": {"Si9–H259": 1.5}, "atoms_with_a_hole": [{"atom": "Si1", "which": "3.9 Å from the defect's centre", "place": "0.9 Å into the Si from interface 2", "bonds_angstrom": {"H137": 1.489, "Si11": 2.31, "Si13": 2.317, "Si9": 2.534}, "iao_charge": -0.01, "Si 2p shift, eV": {"HSE06": -1.1, "r²SCAN": -1.03, "PBEsol": -0.96}, "parts_of_PBEsol's_shift_eV": {"initial_state": -1.08, "final_state": 0.12}, "change_eV": {"HSE06": -1.18, "r²SCAN": -1.13, "PBEsol": -1.0}, "parts_of_PBEsol's_change_eV": {"initial_state": -0.93, "final_state": -0.07}}, {"atom": "Si9", "which": "bonded to the added H", "place": "0.6 Å into the Si from interface 2", "bonds_angstrom": {"H259": 1.5, "O188": 1.734, "Si19": 2.353, "Si18": 2.369, "Si1": 2.534}, "iao_charge": 0.49, "Si 2p shift, eV": {"HSE06": -0.09, "r²SCAN": -0.05, "PBEsol": -0.09}, "parts_of_PBEsol's_shift_eV": {"initial_state": -0.44, "final_state": 0.35}, "change_eV": {"HSE06": -0.89, "r²SCAN": -0.87, "PBEsol": -0.81}, "parts_of_PBEsol's_change_eV": {"initial_state": -0.82, "final_state": 0.01}}, {"atom": "Si6", "which": "1.8 Å from the defect's centre", "place": "0.7 Å into the Si from interface 2", "bonds_angstrom": {"O185": 1.686, "Si18": 2.346, "Si144": 2.353, "Si16": 2.36}, "iao_charge": 0.47, "Si 2p shift, eV": {"HSE06": 0.59, "r²SCAN": 0.61, "PBEsol": 0.55}, "parts_of_PBEsol's_shift_eV": {"initial_state": 0.13, "final_state": 0.42}, "change_eV": {"HSE06": -0.43, "r²SCAN": -0.41, "PBEsol": -0.36}, "parts_of_PBEsol's_change_eV": {"initial_state": -0.36, "final_state": 0.0}}, {"atom": "O188", "which": "3.7 Å from the defect's centre", "place": "0.2 Å into the amorphous SiO₂ from interface 2", "bonds_angstrom": {"Si174": 1.597, "Si9": 1.734}, "bond_angles_degrees": [137], "iao_charge": -0.95, "O 1s shift, eV": {"HSE06": -2.3, "r²SCAN": -2.26, "PBEsol": -2.14}, "parts_of_PBEsol's_shift_eV": {"initial_state": -0.88, "final_state": -1.26}, "change_eV": {"HSE06": -1.27, "r²SCAN": -1.23, "PBEsol": -1.13}, "parts_of_PBEsol's_change_eV": {"initial_state": -0.9, "final_state": -0.23}}], "near_atoms_angstrom": {"Si144": [0.29, 1.13, -0.69], "Si6": [-1.26, 0.69, 1.02], "O206": [0.25, -0.03, -1.84], "H259": [0.97, -1.83, -0.34], "O184": [1.83, 1.36, -0.17], "Si18": [-0.27, -0.99, 2.33], "O185": [-2.76, 0.18, 0.44], "Si9": [0.75, -2.6, 0.93], "O209": [-0.28, 2.49, -1.39], "Si161": [-0.7, -0.99, -2.72], "O187": [-0.88, -2.47, -2.13], "Si10": [2.99, 1.76, 0.96], "O188": [-0.35, -3.69, 0.14], "Si16": [-1.53, 2.69, 2.25], "Si1": [3.2, -2.0, 1.16], "Si174": [-1.36, -3.62, -1.1], "H137": [3.73, -1.72, -0.21], "Si170": [-0.38, 3.21, -2.83], "Si5": [-4.25, -0.34, 0.95], "O135": [1.62, 4.15, 0.72], "O179": [1.13, 3.34, -3.36]}, "PBEsol's initial-state changes of the near atoms' lines, with no hole, eV": {"Si144 2p": -0.37, "Si6 2p": -0.36, "O206 1s": -0.42, "O184 1s": -0.38, "Si18 2p": -0.5, "O185 1s": -0.33, "Si9 2p": -0.82, "O209 1s": -0.35, "Si161 2p": -0.26, "O187 1s": -0.27, "Si10 2p": -0.35, "O188 1s": -0.9, "Si16 2p": -0.3, "Si1 2p": -0.93, "Si174 2p": -0.6, "Si170 2p": -0.31, "Si5 2p": -0.25, "O135 1s": -0.31, "O179 1s": -0.25}}], "agreement_of_the_functionals_on_the_changes": {"margin": 0.1, "all methods": {"on_each_atom's_sign": {"agree": 6, "disagree": 0}, "on_each_pair's_order": {"agree": 14, "disagree": 0, "too_close_to_tell": 1}}, "r²SCAN against HSE06": {"on_each_atom's_sign": {"agree": 6, "disagree": 0}, "on_each_pair's_order": {"agree": 14, "disagree": 0, "too_close_to_tell": 1}, "mean_difference": 0.00333, "mean_absolute_difference_as_percent_of_the_mean_size": 4.8, "mean_absolute_difference_in_changes_between_atoms_as_percent_of_their_mean_size": 5.4}, "PBEsol against HSE06": {"on_each_atom's_sign": {"agree": 6, "disagree": 0}, "on_each_pair's_order": {"agree": 14, "disagree": 0, "too_close_to_tell": 1}, "mean_difference": 0.035, "mean_absolute_difference_as_percent_of_the_mean_size": 14.5, "mean_absolute_difference_in_changes_between_atoms_as_percent_of_their_mean_size": 15.6}}, "median minutes for one hole on 32 CPUs, with each functional starting from the last one's orbitals": {"PBEsol": 4.4, "r²SCAN": 5.5, "HSE06": 21.6}, "run_times": ["single points of the ground state in VASP, in PBEsol, then r²SCAN, then HSE06, 3 runs (258 to 259 atoms): 2,171 to 2,625 s each on 32 vCPUs (AMD EPYC, Intel Xeon).", "single points with a core hole in VASP, in PBEsol, then r²SCAN, then HSE06, 19 runs (258 to 259 atoms): 1,011 to 3,461 s each on 32 vCPUs (AMD EPYC, Intel Xeon)."]}